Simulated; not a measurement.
{"material": "amorphous PrTaO₄ on GaN", "family": "amorphous insulators on GaN and silicon carbide", "design": {"channel": "GaN", "host": "Pr", "guest": "Ta", "share": 0.5, "nitrogen": 0}, "what": "band alignment of amorphous PrTaO₄ on GaN(0001)", "method": "The line-up is the mean of 10 stacks in r²SCAN, and the insulator's edges are the median of 6 vibrating cells in dielectric-dependent PBE0. All were quenched with the learned potential PET-MAD. The channel's edges are HSE06's, with spin–orbit coupling. The code is our DFT code, but for the channel's lattice and spin–orbit shift and the permittivity, which are VASP's. The interfaces are abrupt, with no interlayer. A stack has a gap if r²SCAN gives it over 0.3 eV at its one k-point. The others are averaged in, and the barriers are unsound if they are the majority. The optical permittivity is from r²SCAN in VASP.", "check_against_measurements": {"summary": "Barriers for holes were compared with 18 photoemission values from three groups, mostly of simple oxides on GaN. A change of insulator within one group's values was 0.63 eV off, against 1.03 eV for predicting no change, but among the metal oxides alone it was hardly better than predicting no change. Barriers for electrons failed the same check (1.6 eV off, no better than no change), and oxynitrides, the interface's own dipole and the other properties are unchecked.", "properties": {"barrier for holes": {"bar": "missed, with an error in a change of 0.63 eV, where 0.5 was allowed and predicting no change gives 1.03", "least_change_taken_as_resolved": "0.65 eV"}}, "failed": {"barrier for electrons": "an error in a change of 1.63 eV, against a bar of 0.50 and 1.60 for predicting no change"}}, "known_limit": "Against 12 measured cases on GaN and SiC, ten of this method's conduction edges were within about 0.8 eV, as often high as low. MgO's was about 3 eV too low, and that of an oxide of Al and Ti 1.5 eV too high. So a change in the barrier for electrons between insulators was no better than predicting none. Where our DFT code holds a lanthanide's 4f shell in the core, it uses pslibrary's PAW files with an added f projector. That projector was set by agreement with VASP, so a repeat in VASP isn't wholly independent.", "caveats": ["The learned potential treated Pr as La. DFT has Pr with its 4f shell in the core, so the edges leave out any 4f levels.", "By our own rule, a cell is partly crystallised if its cations' strongest Bragg peak is over half a perfect crystal's. Glassy ones have 0.15 to 0.4 of it, and some lie between.", "The hybrid's gaps of these glasses can miss those of real films by about 2 eV either way. Silica's is 9.9 eV against a measured 8.9 (Afanas'ev and Stesmans, 2000), and MgO's barriers on GaN are 2.3 eV for holes and 0.1 for electrons, against a measured 1.2 and 2.8 (Supardan and colleagues, 2019)."], "against_photoemission": "This very pair wasn't compared. In the check's Ta₂O₅ on GaN, the insulator's conduction edge over the channel's valence edge is 0.78 eV above one group's measured value, and the barrier for holes is 0.44 eV above one group's measured value. This design may miss by another amount.", "percent_of_stacks_with_a_gap": 100.0, "channel_gap_ev": 3.154, "values": {"electron_barrier_ev": 1.692, "hole_barrier_ev": 1.115, "insulator_gap_ev": 5.961, "density_g_cm3": 7.133, "optical_permittivity": 3.996}, "standard_errors_of_sampling": {"electron_barrier_ev": 0.144, "hole_barrier_ev": 0.152, "insulator_gap_ev": 0.097, "density_g_cm3": 0.043, "optical_permittivity": 0.028}, "partly_crystallised_but_counted_with_the_rest": {"stacks": "0 of 10", "cells_of_the_glass": "0 of 6"}, "definitions": "The barrier for holes is the channel's valence edge less the insulator's, and that for electrons is the insulator's conduction edge less the channel's. By our own rule, the glass's valence edge passes over one filled level for every 20 anions, which in oxides usually puts it 0.2 to 0.7 eV under the highest, and with nitrogen can put it further. Its conduction edge passes over up to as many empty levels that are spread over fewer than ten atoms.", "run_times": ["r²SCAN and HSE06 on the channel's crystal in our DFT code (4 atoms): 11 s on 16 vCPUs (Intel Xeon).", "melt, quench and vibrations of the glass with PET-MAD, 6 runs (96 atoms): 1,605 to 1,787 s each on 4 vCPUs (AMD EPYC).", "r²SCAN relaxation of the glass in our DFT code, 6 runs (96 atoms): 270 to 1,523 s each on 16 vCPUs (Intel Xeon).", "levels of the glass in our DFT code, once with HSE06 and twice with dielectric-dependent PBE0, 6 runs (96 atoms): 278 to 512 s each on 16 vCPUs (Intel Xeon).", "melt and quench of the insulator on the channel with PET-MAD, 10 runs (279 atoms): 1,014 to 1,425 s each on 16 vCPUs (AMD EPYC).", "r²SCAN relaxation of the stack in our DFT code, 10 runs (369 atoms): 547 to 2,892 s each on 16 vCPUs (Intel Xeon)."]}